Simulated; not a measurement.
{"material": "I4/m Ta₄N₅(001) on P6₃/mmc Hf₂S(10-12)", "family": "joints between two conductors", "design": {"substrate": "Hf2S", "film": "Ta4N5", "fit": 1}, "method": "One abrupt interface between two stoichiometric slabs in vacuum, at 0 K, with the film strained to the substrate. Each crystal was relaxed beforehand in r²SCAN+rVV10 in VASP. The learned potential PET-MAD ranked its faces and endings, and with D3 chose the arrangement, and but for a ferromagnet set the film's thinning and inner displacements and each slab's far face, which DFT holds as they are. r²SCAN+rVV10 in our DFT code (PAW, 480 eV, dipole correction) relaxed up to 6 Å on each side of the interface, and the same atoms of each slab alone, for up to three pairs of endings. The values are those of the pair with the highest work of separation less what its two cuts cost in the potential.", "check_against_measurements": {"summary": "The works were compared with published values for 30 pairs. The 6 pairs of solid elements, whose values rest on estimated surface energies, were 0.27 J/m² off (root mean square), but the 24 of a metal on a carbide, nitride or boride, mostly measured as liquid drops and then raised by 28% (the median by which the solid metals' calculated surface energies exceed their liquids' measured surface tensions), were 1.3 J/m² too high on average, and their differences hardly beat predicting none (1.15 against 1.26 J/m²). The work functions of 41 faces, nearly all of elements, were 0.31 eV off, and 0.11 eV too low on average. Works between other compounds, and the distance, are unchecked. About a fifth of the library was added after this comparison: most of its magnets, ordered alloys and semimetals, every crystal of over 24 atoms, and those with Pr, Nd or a noble gas.", "properties": {"work of separation": {"bar": "missed, with an error in a change of 1.18 J/m², against a bar of 0.45 and 1.44 for predicting no change", "least_change_taken_as_resolved": "1.45 J/m²"}, "contact potential": {"bar": "missed, with an error in a change of 0.41 eV, against a bar of 0.30 and 0.82 for predicting no change", "least_change_taken_as_resolved": "0.45 eV"}}}, "known_limit": "Where a line on other endings gives only their values, their warnings weren't printed. Such an ending may have a field, charge in its bands, next to no gap or rearranged atoms, as about half of those in a test of junctions did.", "warnings": ["Nothing tests whether the two crystals would react, or whether this interface could be grown. Other faces, endings or oxygen contents can give very different values."], "substrate": {"formula": "Hf2S", "space_group": "P6_3/mmc", "lattice_lengths_A": [3.366, 3.366, 11.71], "face": "(10-12)", "cells_in_the_ending": 1, "outer_planes_before_relaxing": "Hf, Hf at 0.7 Å, Hf₂S₂ at 1.7 Å, Hf at 2.6 Å", "bare_work_function_eV": 3.94}, "film": {"formula": "Ta4N5", "space_group": "I4/m", "lattice_lengths_A": [6.849, 6.849, 4.263], "face": "(001)", "cells_in_the_ending": 1, "outer_planes_before_relaxing": "Ta₄N₅, Ta₄N₅ at 2.1 Å", "bare_work_function_eV": 2.82}, "fit": "2 cells of Ta₄N₅(001) on 2 of Hf₂S(10-12), with [100] along [1-210], in 88.1 Å² and 168 atoms; the film is strained by −1.7% and −4.5% in the plane and +1.5% along its normal", "values": {"work_of_separation_J_per_m2": 3.05, "shortest_distance_across_A": 2.25, "contact_potential_eV": -1.12}, "standard_errors": {}, "definitions": {"work_of_separation_J_per_m2": "The energy to part the interface into two relaxed slabs, with the film still strained.", "shortest_distance_across_A": "The shortest distance between an atom of the substrate and one of the film.", "contact_potential_eV": "The film's work function less the substrate's, on the bare faces that join."}, "search": ["the learned potential PET-MAD, with D3's dispersion, relaxed 30 placings of 3 pairs of endings, and has a work of separation of 2.81 J/m² for this one", "Hf₂S ends, before relaxing and in one cell of its face, in Hf, Hf at 0.7 Å, Hf₂S₂ at 1.7 Å, Hf at 2.6 Å", "Ta₄N₅ ends, before relaxing and in one cell of its face, in Ta₄N₅, Ta₄N₅ at 2.1 Å"], "other_endings": ["in the same DFT with Hf₂S ending in Hf, Hf₂S₂ at 1.0 Å, Hf at 1.9 Å, Hf at 2.6 Å, which ranks 0.33 J/m² behind: contact potential −0.72 eV and work of separation 2.62 J/m²", "in the same DFT with Hf₂S ending in Hf₂S₂, Hf at 1.0 Å, Hf at 1.7 Å, Hf₂S₂ at 2.7 Å, which ranks 0.79 J/m² behind: contact potential −1.26 eV and work of separation 2.25 J/m²"], "bonding": "shortest distance across 2.25 Å (N–Hf, the film's atom first); contacts within 1.17 times their covalent radii and 0.7 Å of both atoms' shortest: N–Hf 12.5 per nm² at 2.25–2.65 Å, Ta–Hf 9.1 per nm² at 2.63–3.26 Å, Ta–S 2.3 per nm² at 2.92–3.15 Å", "structure": {"cell_A": [[6.732, 0.0, 0.0], [0.0, 13.081, 0.0], [0.0, 0.0, 38.4]], "symbols": "Hf S S Hf Hf Hf Hf S S Hf Hf Hf Hf S S Hf Hf Hf Hf S S Hf Hf Hf Hf S S Hf Hf Hf Hf S S Hf Hf Hf Hf S S Hf Hf Hf Hf S S Hf Hf Hf Hf S S Hf Hf Hf Hf S S Hf Hf Hf Ta Ta Ta Ta N N N N N Ta Ta Ta Ta N N N N N Ta Ta Ta Ta N N N N N Ta Ta Ta Ta N N N N N Ta Ta Ta Ta N N N N N Ta Ta Ta Ta N N N N N Ta Ta Ta Ta N N N N N Ta Ta Ta Ta N N N N N Ta Ta Ta Ta N N N N N Ta Ta Ta Ta N N N N N Ta Ta Ta Ta N N N N N Ta Ta Ta Ta N N N N N", "substrate_atoms": 60, "positions_from_the_learned_potential_A": [[1.68, 8.58, 7.01], [1.68, 4.04, 6.93], [3.36, 10.5, 6.9], [3.35, 6.03, 7.15], [0.0, 12.85, 8.02], [3.36, 2.86, 8.51], [6.73, 9.84, 9.49], [3.36, 5.26, 9.6], [1.69, 11.79, 9.61], [1.68, 7.28, 9.7], [1.68, 1.17, 10.48], [1.68, 4.12, 11.22], [1.68, 11.1, 12.11], [1.68, 6.56, 12.2], [3.37, 0.02, 12.2], [3.37, 8.57, 12.28], [0.0, 2.46, 13.15], [3.36, 5.42, 13.84], [6.72, 12.44, 14.74], [3.39, 7.89, 14.77], [1.7, 1.31, 14.82], [1.69, 9.9, 14.88], [1.65, 3.74, 15.75], [1.65, 6.78, 16.32], [1.66, 0.68, 17.35], [1.64, 9.27, 17.34], [3.37, 2.66, 17.47], [3.36, 11.22, 17.8], [0.03, 5.0, 18.23], [3.43, 7.96, 18.5], [5.04, 8.58, 7.01], [5.04, 4.04, 6.93], [6.73, 10.5, 6.9], [6.72, 6.03, 7.15], [3.37, 12.85, 8.02], [6.73, 2.86, 8.51], [3.37, 9.84, 9.49], [6.73, 5.26, 9.6], [5.05, 11.79, 9.61], [5.04, 7.28, 9.7], [5.05, 1.17, 10.48], [5.05, 4.12, 11.22], [5.05, 11.1, 12.11], [5.05, 6.56, 12.2], [6.73, 0.02, 12.2], [6.73, 8.57, 12.28], [3.37, 2.46, 13.15], [6.72, 5.43, 13.83], [3.38, 12.42, 14.8], [0.01, 7.92, 14.74], [5.04, 1.3, 14.84], [5.05, 9.89, 14.88], [5.04, 3.7, 15.73], [5.12, 6.71, 16.34], [4.96, 0.7, 17.71], [5.18, 9.26, 17.36], [6.71, 2.61, 17.39], [0.01, 11.26, 17.48], [3.29, 5.06, 18.1], [0.02, 8.05, 19.23], [4.66, 7.3, 31.06], [2.0, 8.81, 31.06], [5.94, 9.98, 31.05], [0.72, 6.12, 31.05], [6.7, 8.05, 31.5], [2.68, 6.78, 31.29], [3.98, 9.32, 31.29], [5.43, 5.41, 31.3], [1.24, 10.69, 31.3], [1.38, 10.68, 29.06], [5.27, 5.42, 29.06], [2.65, 6.67, 29.05], [4.02, 9.43, 29.05], [3.33, 11.32, 28.99], [6.09, 9.94, 29.04], [0.57, 6.17, 29.05], [1.95, 8.67, 29.05], [4.72, 7.44, 29.06], [4.75, 7.37, 26.92], [1.91, 8.74, 26.91], [5.97, 9.93, 26.9], [0.69, 6.17, 26.9], [6.69, 8.05, 26.87], [2.73, 6.73, 26.87], [3.93, 9.38, 26.87], [5.39, 5.4, 26.88], [1.28, 10.71, 26.88], [1.38, 10.66, 24.69], [5.25, 5.44, 24.73], [2.62, 6.65, 24.75], [4.06, 9.45, 24.73], [3.34, 11.33, 24.73], [6.11, 9.97, 24.77], [0.56, 6.1, 24.76], [2.03, 8.68, 24.75], [4.64, 7.43, 24.77], [4.73, 7.41, 22.6], [1.9, 8.71, 22.55], [6.02, 9.98, 22.63], [0.62, 6.15, 22.61], [6.68, 8.05, 22.68], [2.71, 6.69, 22.69], [3.94, 9.44, 22.66], [5.32, 5.39, 22.61], [1.35, 10.72, 22.56], [1.33, 10.62, 20.48], [5.18, 5.6, 20.51], [2.48, 6.61, 20.63], [4.12, 9.55, 20.64], [3.34, 11.31, 20.03], [6.1, 9.95, 20.4], [0.48, 6.16, 20.35], [2.0, 8.64, 20.29], [4.64, 7.56, 20.41], [4.66, 0.76, 31.06], [2.0, 2.27, 31.06], [5.94, 3.44, 31.05], [0.72, 12.66, 31.05], [6.7, 1.51, 31.5], [2.68, 0.24, 31.29], [3.98, 2.78, 31.29], [5.43, 11.95, 31.3], [1.24, 4.15, 31.3], [1.38, 4.14, 29.06], [5.27, 11.97, 29.06], [2.65, 0.13, 29.05], [4.02, 2.89, 29.05], [3.33, 4.78, 28.99], [6.09, 3.4, 29.04], [0.57, 12.71, 29.05], [1.95, 2.13, 29.05], [4.72, 0.9, 29.06], [4.75, 0.83, 26.92], [1.91, 2.2, 26.91], [5.97, 3.39, 26.9], [0.69, 12.71, 26.9], [6.69, 1.51, 26.87], [2.73, 0.18, 26.87], [3.93, 2.84, 26.87], [5.39, 11.94, 26.88], [1.28, 4.17, 26.88], [1.38, 4.09, 24.7], [5.29, 12.0, 24.7], [2.61, 0.13, 24.67], [4.06, 2.87, 24.69], [3.32, 4.75, 24.74], [6.08, 3.45, 24.7], [0.56, 12.66, 24.72], [2.01, 2.12, 24.74], [4.63, 0.87, 24.65], [4.76, 0.82, 22.29], [1.94, 2.15, 22.52], [5.99, 3.39, 22.45], [0.72, 12.71, 22.5], [6.7, 1.5, 22.54], [2.77, 0.14, 22.48], [3.95, 2.84, 22.53], [5.41, 11.97, 22.51], [1.31, 4.15, 22.61], [1.35, 3.99, 20.52], [5.47, 12.07, 20.24], [2.61, 0.18, 20.33], [4.13, 2.81, 20.4], [3.3, 4.74, 20.31], [6.06, 3.6, 20.25], [0.67, 12.65, 20.31], [2.04, 2.14, 20.32], [4.75, 0.9, 20.04]], "relaxed_positions_A": [[1.68, 8.58, 7.01], [1.68, 4.04, 6.93], [3.36, 10.5, 6.9], [3.35, 6.03, 7.15], [0.0, 12.85, 8.02], [3.36, 2.86, 8.51], [6.73, 9.84, 9.49], [3.36, 5.26, 9.6], [1.69, 11.79, 9.61], [1.68, 7.28, 9.7], [1.68, 1.17, 10.48], [1.68, 4.12, 11.22], [1.68, 11.1, 12.11], [1.68, 6.56, 12.2], [3.37, 0.02, 12.2], [3.37, 8.57, 12.28], [0.0, 2.46, 13.15], [3.36, 5.42, 13.87], [6.72, 12.43, 14.7], [3.39, 7.86, 14.78], [1.7, 1.32, 14.85], [1.71, 9.89, 14.9], [1.64, 3.75, 15.76], [1.64, 6.79, 16.36], [1.61, 0.65, 17.38], [1.62, 9.28, 17.4], [3.33, 2.64, 17.5], [3.39, 11.19, 17.75], [0.06, 5.09, 18.31], [3.38, 7.97, 18.62], [5.04, 8.58, 7.01], [5.04, 4.04, 6.93], [6.73, 10.5, 6.9], [6.72, 6.03, 7.15], [3.37, 12.85, 8.02], [6.73, 2.86, 8.51], [3.37, 9.84, 9.49], [6.73, 5.26, 9.6], [5.05, 11.79, 9.61], [5.04, 7.28, 9.7], [5.05, 1.17, 10.48], [5.05, 4.12, 11.22], [5.05, 11.1, 12.11], [5.05, 6.56, 12.2], [6.73, 0.02, 12.2], [6.73, 8.57, 12.28], [3.37, 2.46, 13.15], [6.73, 5.42, 13.83], [3.39, 12.41, 14.81], [0.0, 7.9, 14.74], [5.03, 1.31, 14.87], [5.05, 9.88, 14.87], [5.05, 3.73, 15.75], [5.14, 6.71, 16.41], [4.97, 0.72, 17.58], [5.15, 9.18, 17.39], [6.71, 2.67, 17.44], [-0.08, 11.23, 17.36], [3.28, 5.07, 18.14], [-0.04, 8.14, 19.44], [4.69, 7.3, 31.15], [2.04, 8.81, 31.14], [5.98, 9.98, 31.14], [0.76, 6.13, 31.14], [6.73, 8.05, 31.59], [2.72, 6.78, 31.38], [4.02, 9.33, 31.38], [5.46, 5.42, 31.38], [1.27, 10.69, 31.39], [1.42, 10.68, 29.14], [5.31, 5.43, 29.14], [2.68, 6.68, 29.14], [4.05, 9.43, 29.14], [3.37, 11.32, 29.07], [6.13, 9.94, 29.13], [0.61, 6.17, 29.13], [1.98, 8.67, 29.13], [4.75, 7.44, 29.14], [4.78, 7.37, 27.0], [1.95, 8.74, 26.99], [6.01, 9.94, 26.98], [0.73, 6.18, 26.99], [6.73, 8.05, 26.95], [2.76, 6.73, 26.96], [3.97, 9.38, 26.95], [5.42, 5.4, 26.96], [1.31, 10.71, 26.96], [1.44, 10.65, 24.78], [5.29, 5.48, 24.75], [2.64, 6.66, 24.78], [4.07, 9.46, 24.77], [3.37, 11.34, 24.82], [6.13, 10.01, 24.9], [0.6, 6.1, 24.86], [2.04, 8.67, 24.86], [4.67, 7.45, 24.87], [4.77, 7.42, 22.71], [1.88, 8.74, 22.71], [6.02, 10.01, 22.76], [0.61, 6.18, 22.71], [6.69, 8.09, 22.65], [2.74, 6.73, 22.71], [3.92, 9.44, 22.7], [5.33, 5.37, 22.65], [1.32, 10.7, 22.61], [1.36, 10.72, 19.93], [5.13, 5.6, 20.54], [2.47, 6.61, 20.68], [4.09, 9.65, 20.7], [3.48, 11.4, 20.01], [6.08, 10.03, 20.5], [0.45, 6.17, 20.41], [1.96, 8.7, 20.43], [4.63, 7.63, 20.5], [4.69, 0.76, 31.15], [2.04, 2.27, 31.14], [5.98, 3.44, 31.14], [0.76, 12.67, 31.14], [6.73, 1.51, 31.59], [2.72, 0.24, 31.38], [4.02, 2.79, 31.38], [5.46, 11.96, 31.38], [1.27, 4.15, 31.39], [1.42, 4.14, 29.14], [5.31, 11.97, 29.14], [2.68, 0.14, 29.14], [4.05, 2.89, 29.14], [3.37, 4.78, 29.07], [6.13, 3.4, 29.13], [0.61, 12.71, 29.13], [1.98, 2.13, 29.13], [4.75, 0.9, 29.14], [4.78, 0.83, 27.0], [1.95, 2.2, 26.99], [6.01, 3.4, 26.98], [0.73, 12.72, 26.99], [6.73, 1.51, 26.95], [2.76, 0.19, 26.96], [3.97, 2.84, 26.95], [5.42, 11.94, 26.96], [1.31, 4.17, 26.96], [1.43, 4.1, 24.75], [5.31, 12.03, 24.76], [2.66, 0.13, 24.68], [4.08, 2.89, 24.68], [3.37, 4.77, 24.81], [6.11, 3.47, 24.84], [0.6, 12.65, 24.87], [2.05, 2.13, 24.85], [4.69, 0.91, 24.81], [4.83, 0.8, 22.63], [1.92, 2.15, 22.65], [6.05, 3.39, 22.62], [0.77, 12.65, 22.68], [6.75, 1.48, 22.61], [2.82, 0.14, 22.51], [3.97, 2.83, 22.57], [5.44, 11.94, 22.59], [1.34, 4.19, 22.67], [1.37, 3.96, 20.58], [5.58, 12.14, 19.97], [2.69, 0.18, 20.42], [4.17, 2.85, 20.53], [3.29, 4.71, 20.43], [6.07, 3.62, 20.4], [0.74, 12.59, 20.56], [2.08, 2.1, 20.42], [4.77, 0.92, 20.17]], "largest_force_eV_per_A": 0.062}, "run_times": ["structure search with the learned potential PET-MAD and D3 (168 atoms): 362 s on 16 vCPUs (AMD EPYC).", "r²SCAN+rVV10 relaxation of a slab in our DFT code, 7 runs (60 to 168 atoms): 259 to 2,625 s each on 16 vCPUs (AMD EPYC, Intel Xeon).", "r²SCAN+rVV10 single point of a slab in our DFT code, 3 runs (168 atoms): 286 to 378 s each on 60 vCPUs (AMD EPYC).", "r²SCAN+rVV10 single point of a slab in our DFT code, 4 runs (60 to 108 atoms): 110 to 147 s each on 16 vCPUs (AMD EPYC)."]}